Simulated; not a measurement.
{"formula": "K4P2O7", "space_group": "P6_3/mmc", "property": "orbital make-up of the electronic states", "method": {"name": "r²SCAN, with Löwdin's projections of the states", "program": "our DFT code", "known_error": "In our tests on 61 crystals, our DFT code and VASP agreed within 0.05 eV on a centre and 1 point on a share nine times in ten, but another choice of orbitals often changes a share by 10 to 60% of itself, and typically moves a centre by 0.1 eV, or by 0.3 for an early metal's d and 0.7 for a metal's p."}, "notes": ["Our DFT code projects the states on free atoms' orbitals, made orthogonal by Löwdin's method, and our own script averages over energy, so counts and shares are approximate.", "A shell's centre is the mean energy of the middle 80% of its filled states, over all its element's atoms, and its marks are the means around their 10% and 90% points. Its count includes its share of the bonds, so a formally empty shell has one too.", "What a shell has below the lowest energy that is counted, as in the 2s bands of N, O and F, is left out, so its count can be short.", "Energies are from the valence-band top, and states are counted down to −12 eV, or −17 for K 3p. A shell may have gaps between its marks, so its centre is a mean and needn't be a level. Weight in a distant band can pull a mark far out, and the centre too.", "The shares of the highest filled and the lowest empty state are means over any states that are degenerate with them. Those within 0.3 eV can differ, since a flatter band nearby can outweigh that state.", "The remaining notes are on the crystal's structure and ground state.", "A real form can lie above another if it is made at high pressure or temperature. DFT can also misrank two forms, as r²SCAN puts rutile above anatase, and hcp Co above bcc.", "The gap in r²SCAN is typically 20 to 30% too narrow, by our tests."], "caution": "Some of these results are doubtful; see the notes after them.", "structure": {"cell": {"a": 5.917, "c": 14.883}, "sites": [["K", "2a", 0, 0, 0], ["K", "2b", 0, 0, 0.25], ["K", "4f", "1/3", "2/3", 0.5794], ["P", "4f", "1/3", "2/3", 0.1421], ["O", "2c", "1/3", "2/3", 0.25], ["O", "12k", 0.1909, 0.3818, 0.1136]], "relaxed_in": "r²SCAN", "starting_structure": "a calculated one from the Materials Project"}, "values": {"filled_shells": {"K 3p": {"electrons_per_atom": 6.0, "centre_eV": -11.84, "lower_mark_eV": -12.4, "upper_mark_eV": -10.9}, "P 3p": {"electrons_per_atom": 1.1, "centre_eV": -4.78, "lower_mark_eV": -9.4, "upper_mark_eV": -2.5}, "O 2p": {"electrons_per_atom": 5.1, "centre_eV": -2.37, "lower_mark_eV": -5.8, "upper_mark_eV": -0.3}}, "shares_within_0.3_eV_of_the_valence_band_top_percent": {"O 2p": 99, "the rest": 1}, "shares_within_0.3_eV_of_the_conduction_band_bottom_percent": {"O 2p": 1, "the rest": 99}, "shares_of_the_highest_filled_state_percent": {"O 2p": 99, "the rest": 1}, "shares_of_the_lowest_empty_state_percent": {"the rest": 100}}, "ground_state": {"method": "r²SCAN", "program": "our DFT code", "energy_above_hull_meV_per_atom": 23, "magnetic_order": "none"}, "notes_on_the_results": {"notes": ["The highest energy at which K 3p holds most of the states is −10.81 eV, and the next band begins 0.55 eV above that.", "The rest of the states lies in shells that aren't named, such as most elements' outer s, or in no orbital, as between the atoms. At the conduction-band bottom it is so large that the named shells are a poor description. Most metals' empty p shells aren't projected on, so their neighbours' counts and shares take in part of that weight.", "The remaining notes are on the crystal's structure and ground state.", "The crystal lies 23 meV per atom above another structure of this formula, one built by analogy with a form of K₃LiP₂O₇, in space group C2."]}, "run_times": {"this_property": ["Our DFT code, r²SCAN single point with density of states (26 atoms, 75 k-points, 484-point k-mesh for the density of states): 24 s on 16 vCPUs (AMD EPYC)."]}}